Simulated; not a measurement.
{"formula": "K3Ce2ThSe6", "space_group": "C2/m", "property": "magnetic ground state among collinear orders", "method": {"name": "r²SCAN+rVV10", "program": "dft", "known_error": "On compounds of Ce, Yb and the actinides in our tests, it told rightly whether a magnet has a net moment or is an antiferromagnet in 29 of 41, and gave moments to 30 of 43 that have no magnetic order. Its competing phases and elements may have used any of our builds. Put on one zero, their energies agreed within 0.13 meV per atom in nine of ten, but about one magnetic run in fifty ended in another state."}, "notes": ["The moments are spins alone, and a site's is that within a sphere whose radius is about 0.4 of its atom's shortest bond.", "The values with spin–orbit coupling rest on a further run, with no atom moved and the spins started along c. All the others leave it out. A small change in Ce's spin doesn't show that the coupling matters little.", "r²SCAN leaves the 4f electron of trivalent Ce at the Fermi level, which can make an insulator a metal. A partly filled 4f shell has several states in r²SCAN, and a calculation can end in one that is up to 0.1 eV per atom above the lowest.", "r²SCAN+rVV10 can give a metal moments that are too large, or that the real one lacks, and can choose the wrong order.", "The moment on Ce is the spin alone, without the orbital moment, which opposes the spin and is usually larger."], "caution": "Some of these results are doubtful; see the notes after them.", "values": {"magnetic_order": "antiferromagnetic", "kind_of_order_is_decided_in_this_method": false, "net_moment_μB_per_formula_unit": 0.0, "site_moments_μB": {"Ce": [1.15, -1.15], "Th": [0.06, -0.06]}, "with_spin_orbit": {"sizes_of_spin_moments_μB": {"Ce": 1.13}}, "without_it_on_the_same_k_points": {"sizes_of_spin_moments_μB": {"Ce": 1.15}}, "list_of_orders": [{"order": "the ground state's order (spins opposed in none of the Ce–Ce pairs at 4.32 Å, none at 4.34 Å and all at 7.98 Å)", "energy_meV_per_magnetic_atom": -2.1}, {"order": "parallel spins", "energy_meV_per_magnetic_atom": 0}, {"order": "spins opposed in all of the Ce–Ce pairs at 4.32 Å, half at 4.34 Å and all at 7.98 Å", "energy_meV_per_magnetic_atom": 6.8}, {"order": "spins opposed in none of the Ce–Ce pairs at 4.32 Å, half at 4.34 Å and all at 7.98 Å", "energy_meV_per_magnetic_atom": 7.0}]}, "structure": {"cell": {"a": 7.509, "b": 12.999, "c": 7.975, "beta": 108.3}, "sites": [["K", "2a", 0, 0, 0], ["K", "4g", 0, 0.3309, 0], ["Ce", "4h", 0, 0.1662, 0.5], ["Th", "2d", 0, 0.5, 0.5], ["Se", "4i", 0.2474, 0, 0.7172], ["Se", "8j", 0.2348, 0.3371, 0.7165]], "relaxed_in": "r²SCAN+rVV10", "starting_structure": "a calculated one from the Alexandria database"}, "ground_state": {"method": "r²SCAN+rVV10", "program": "dft", "energy_above_hull_meV_per_atom": 18}, "notes_on_the_results": {"notes": ["By their coarse meshes of k-points, the list's energies can be several meV off.", "The magnetic order is undecided, since the lowest states are too close to rank with confidence. One of them has a net moment of 2.8 μB per formula unit, and the values are for another. Spins are parallel out to 7.51 Å, and opposed in all of the Ce–Ce pairs at 7.98 Å and in none at 8.67 Å. The spins form alternating (001) layers, 7.6 Å apart.", "This is the lowest state found from 14 collinear starts. The list's distances and energies, per Ce, are from rougher runs with fewer k-points, on the structure relaxed from parallel spins. With the full k-points, and relaxed only where that promised a gain, this state lies 3.2 meV per Ce below parallel spins. Relaxing this order promised next to no gain, so its structure is the one to which the parallel start relaxed. The list leaves out further states, from +8.2 up.", "The ground state's Fermi level lies about 0.3 eV above a gap of about 0.5 eV, with 2 electrons between them for every 24 atoms."]}}